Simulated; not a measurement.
{"formula": "MoSeS", "space_group": "R3m", "property": "point defect", "of": {"defect": "Sm on Mo's site"}, "method": {"name": "HSE06 supercell at one k-point, with the atoms held where r²SCAN+rVV10 left them after a search in PBEsol, and corrected for its size, with the 4f electrons of Sm held in the core, as many as Sm³⁺ has", "program": "VASP 6.6.1, with our DFT code for the band gap and the permittivities, our DFT code for the step to the valence-band top, and pydefect 0.10.1 for the correction", "known_error": "This sort of defect wasn't checked systematically, but donors' levels deeper than 0.1 eV were 0.3 eV from measured ones on average, and anion vacancies' 0.5 eV; any level at which the 4f shell of Sm gains or loses an electron is missing, and so is any charge that needs one. Any check of this hybrid's levels against measurement, here or in the notes, used r²SCAN's step from the supercell's highest filled level to the valence-band top. None was repeated with the hybrid's own step, which is used here. That step is calculated in our DFT code, and is taken to be the same in VASP."}, "notes": ["Charges from +1 to −1 were calculated, in a supercell of 48 atoms whose images lie 9.8 Å apart. There, at one mean-value k-point, away from Γ, VASP relaxed nine defect structures with PBEsol, and then, with r²SCAN+rVV10, the best at each charge that the defect held. A relaxation stops, often at its first step in the second functional, once it is predicted to gain under 4 meV more in the first or 8 meV in the second, and that gain is counted. One that runs out of steps may have up to 50 meV left. The size correction (after Kumagai and Oba) uses a static permittivity of 6.6 to 16.0 by axis.", "No charge more negative than −1 was calculated, though it may reach one, so a level may be missing. This Sm has three valence electrons fewer than the Mo that it replaces, so the defect could take electrons as far as a charge of −3, and may well have further acceptor levels. Only the nearest neighbours are listed, so longer bonds may be left out."], "caution": "Some of these results are doubtful; see the notes after them.", "structure": {"cell": {"a": 3.24, "c": 19.014}, "sites": [["Mo", "3a", 0, 0, 0], ["Se", "3a", 0, 0, 0.4223], ["S", "3a", 0, 0, 0.2534]], "relaxed_in": "r²SCAN+rVV10", "starting_structure": "a calculated one from the Open Quantum Materials Database"}, "values": {"host_band_gap_eV": 1.37, "stable_charges": [0, -1], "further_charges_may_be_stable": true, "transition_levels": [{"charges": "0/-1", "above_valence_band_eV": null, "below_conduction_band_eV": null}]}, "ground_state": {"method": "r²SCAN+rVV10", "program": "our DFT code", "energy_above_hull_meV_per_atom": 7, "magnetic_order": "none"}, "notes_on_the_results": {"notes": ["VASP then ran HSE06 on two of the defect's structures and on the perfect cell, with the atoms held. Those are the states that were stable in r²SCAN or might become so, and the hybrid hasn't tested any other charge. The valence-band top is the perfect cell's highest level, moved by HSE06's own step from its k-point to the true top, and the gap of 1.4 eV is HSE06's by our DFT code. The step from the perfect cell's highest filled level to the valence-band top is 0.53 eV, by two HSE06 runs in our DFT code on r²SCAN+rVV10's structures: the perfect supercell at its one k-point, and the crystal's own cell on a k-mesh. Having only one k-point shifts that level, usually downwards through the exact exchange, and counting the step from it cancels that error.", "A carrier that is widely spread in r²SCAN isn't shown to be localised in the hybrid. In so small a cell its exchange with itself and the size correction then make its level too deep, so that isn't settled. In our tests such acceptors came out 0.15 to 0.35 eV deeper than measured.", "As the Fermi level rises through the gap, the defect's charge goes from 0 to −1. (0/−1) isn't settled, and came out 0.16 eV above the valence-band top and 1.21 eV below the conduction-band bottom. No positive state was found to be stable in the gap.", "Counting from the valence-band top, the study from r²SCAN+rVV10's energies, in the same gap, has (0/−1) not settled.", "At a charge of −1, it has 3 S at 2.62 Å and 3 Se at 2.79 Å, where Mo had 3 S at 2.41 Å and 3 Se at 2.52 Å, and lies 0.3 Å off the site. At a charge of 0, with one unpaired electron and 82% of the atoms' spin on six Mo, it has 3 S at 2.62 Å and 3 Se at 2.81 Å, where Mo had 3 S at 2.41 Å and 3 Se at 2.52 Å, and lies 0.3 Å off the site.", "The 4f electrons of Sm are held in the core, so any band edge, level or trapping that they would bring is left out. Not every starting structure settled in the search for a distortion that traps a hole at a charge of −1, so a lower state at a charge of 0 may have been missed.", "The remaining notes are on the crystal's structure and ground state.", "At its size, the gap in r²SCAN+rVV10 is typically 20 to 40% too narrow, by our tests, and can be under half the real one."]}, "run_times": {"this_property": ["Our DFT code, r²SCAN single point, 2 runs (3 atoms): 4 s (196 k-points) and 4 s (722 k-points) on 4 vCPUs (AMD EPYC).", "Our DFT code, r²SCAN single point with band energies, 3 runs (3 atoms): from 3 s (196 k-points, bands at 37 k-points) to 7 s (432 k-points, bands at 4 k-points) on 4 vCPUs (AMD EPYC), summing to 15 s.", "Our DFT code, HSE06 single point with band energies (3 atoms, 432 k-points, bands at 3 k-points): 31 s on 16 vCPUs (AMD EPYC).", "Our DFT code, r²SCAN DFPT Γ-point phonons, permittivity and Born charges with their ground state (3 atoms, 338 k-points, further k-points of its own for the field's response): 37 s on 4 vCPUs (AMD EPYC).", "pydefect, finite-size charge corrections, 9 runs: 2 to 3 s each on 4 vCPUs (AMD EPYC), summing to 19 s.", "Our DFT code, HSE06 single point of the perfect supercell for the step to the valence-band top (48 atoms, 1 k-point): 29 s on 16 vCPUs (Intel Xeon).", "Our DFT code, HSE06 single point with band edges for the step to the valence-band top (3 atoms, 324 k-points): 22 s on 16 vCPUs (Intel Xeon).", "Its runs, timed or not, include those on the perfect crystal, and the semilocal search for the defect's structures."]}}